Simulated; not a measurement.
{"formula": "Tl2Te3", "space_group": "C2/c", "property": "surface energy and band edges", "of": {"face": "(0 0 1)", "terminations": ["half a plane of Te, with Te at 1.31 Å and Tl at 1.53 Å beneath it as cut", "half a plane of Te, with Te at 1.31 Å and Tl at 1.53 Å beneath it as cut"]}, "method": {"name": "r²SCAN+rVV10 on a slab, with HSE06 for the band edges that are marked so", "program": "dft", "known_error": "In our tests on ten faces, ionisation energies were on average 0.4 eV off in HSE06 and 0.8 in r²SCAN, and up to 1.1 and 1.7 too low (MgO), and seven faces' affinities 0.3 and 0.4 eV off on average, and up to 0.9 and 1.2; the surface energy is untested."}, "notes": ["The cut leaves half of one plane on each side, and a face that ends in a whole plane can have very different values.", "The cut breaks 11.5 Tl–Te (3.40 to 3.84 Å) and 2.3 Te–Te (3.02 Å) bonds per nm², besides 4.6 Tl–Te (4.00 Å) and 2.3 Tl–Tl (3.61 Å) contacts, for the two new faces together.", "The slab's two sides end in the same planes, but their atoms may lie differently, so its energy and stress are their means, and any pair of numbers has one for each.", "The slab is bare and stoichiometric. A learned potential (PET-OMat) chose its cut and starting positions, from which r²SCAN+rVV10 relaxed it, with its middle held. A reconstruction may have been missed.", "The remaining notes are on the crystal's structure and ground state.", "Without spin–orbit coupling, a narrow gap in r²SCAN+rVV10 of a compound of Sb, Te, Hg or Tl can be too wide as well as too narrow.", "With spin–orbit coupling a gap in r²SCAN+rVV10 is usually too narrow, so it needn't be nearer the real one than the gap without."], "caution": "The crystal's structure or ground state is in some doubt; see the notes after the results.", "values": {"mean_surface_energy_J_per_m2": 0.33, "ionisation_energy_eV": [4.81, 4.78], "electron_affinity_eV": [4.11, 4.08], "ionisation_energy_hse06_eV": [4.92, 4.88], "electron_affinity_hse06_eV": [4.0, 3.96], "mean_tensile_surface_stress_averaged_over_directions_N_per_m": 0.3, "outer_atoms_move_out_from_slab_middle_A": [{"Te": -0.2}, {"Te": -0.09}]}, "structure": {"cell": {"a": 13.274, "b": 6.563, "c": 7.997, "beta": 106.7}, "sites": [["Tl", "8f", 0.107, 0.1559, 0.4493], ["Te", "4e", 0, 0.6389, 0.25], ["Te", "8f", 0.1822, 0.3557, 0.0786]], "relaxed_in": "r²SCAN+rVV10", "starting_structure": "a calculated one from the Materials Project", "slab": {"atoms": 60, "thickness_A": 23.0, "surface_cell": {"a": 7.4, "b": 11.87, "gamma": 97.7}}}, "ground_state": {"method": "r²SCAN+rVV10", "program": "dft", "energy_above_hull_meV_per_atom": 0, "magnetic_order": "none"}, "notes_on_the_results": {"notes": ["The values leave out spin–orbit coupling, which takes the crystal's gap from 0.70 to 0.50 eV, and can move both band edges.", "Another cut of this face gives 0.32 J/m², as the mean of its two sides.", "Another cut of this face gives 0.33 J/m².", "The remaining notes are on the crystal's structure and ground state.", "Only estimates put some other structures of this formula higher, so one may still be lower. They rest partly on a stored DFT result in the DFT code's r²SCAN, shifted by a fit to the scale of the DFT code's r²SCAN+rVV10, and partly on a structure that a learned potential relaxed, and DFT didn't."]}, "run_times": {"this_property": ["The learned potential PET-OMat, first guess at the structure, which DFT may not use (10 atoms): 9 s on 4 vCPUs (AMD EPYC).", "The learned potential PET-OMat, screening and relaxations of candidate slabs, 3 runs (at most 128 atoms): from 73 s (1 face) to 4.8 min (15 faces) on 16 vCPUs, summing to 7.4 min.", "r²SCAN+rVV10 relaxation in a fixed cell, 12 runs (cell with vacuum): from 28 s (20 atoms, 12 k-points, 6 steps) to 2.1 min (60 atoms, 6 k-points, 7 steps) on 16 vCPUs (AMD EPYC), summing to 14 min.", "r²SCAN+rVV10 single point, 25 runs: from 10 s (20 atoms, 9 k-points, cell with vacuum) to 80 s (60 atoms, 12 k-points, cell with vacuum) on 16 vCPUs (AMD EPYC), summing to 13 min.", "r²SCAN+rVV10 single point (10 atoms, 100 k-points): 25 s on 4 vCPUs (AMD EPYC).", "r²SCAN+rVV10 single point with band energies, 6 runs (cell with vacuum): from 62 s (30 atoms, 20 k-points, bands at 20 k-points) to 2.6 min (60 atoms, 12 k-points, bands at 17 k-points) on 16 vCPUs (AMD EPYC), summing to 9.5 min.", "r²SCAN+rVV10 single point with band energies, 2 runs (10 atoms, bands at 1 k-point): 13 s (48 k-points) and 22 s (75 k-points) on 4 vCPUs (AMD EPYC).", "HSE06 single point with band energies (10 atoms, 48 k-points, bands at 8 k-points): 29 s on 16 vCPUs (AMD EPYC).", "HSE06 single point, 6 runs (cell with vacuum): from 63 s (20 atoms, 9 k-points) to 3.6 min (40 atoms, 6 k-points) on 16 vCPUs (AMD EPYC), summing to 14 min.", "Together these used 16 vCPU-hours.", "These runs were for 6 cuts of its faces together."]}}